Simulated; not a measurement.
{"formula": "Sr2RhCu3Ga4", "space_group": "P-4m2", "property": "optical response and colour of a metal", "method": {"name": "r²SCAN", "program": "dft", "known_error": "In our tests on 21 metals, its reflectance near 633 nm missed the measured one by 4 percentage points in the median, but by 19 to 28 in copper, TiN and AuAl₂, and in an earlier test by 38 in VN."}, "notes": ["The spectrum is that of independent particles, without local fields or spin–orbit coupling. The free electrons' damping isn't calculated, but taken as 0.1 eV. The transitions between bands are smeared by 0.1 eV, and their lifetimes, which would smooth peaks and dips, are left out.", "A reflectance is a flat surface's at normal incidence, and the colour is that of its mirror reflection in daylight. They and ε are means over polarisations. The film is free-standing and has that mean ε, and the sunlight is AM1.5G. The sphere is far smaller than the wavelength, and a value for a range is a mean over photon energy.", "r²SCAN puts the filled d bands of Cu too high, so any transitions from them begin too low, in a true metal by some tenths of an eV.", "The lowest plasmon is taken as the first energy at which ε₁ rises through zero with an ε₂ under 2, or under 5 if that zero is sharp. The strongest peak of energy loss can lie far higher. Over 8 eV ε₁ often grazes zero, so the plasmon can be many eV wide, and another zero could have counted. Its energy hasn't been tested against measurement."], "values": {"unscreened_plasma_energy_of_free_electrons_eV": 5.01, "least_unscreened_plasma_energy_over_polarisations_eV": 3.58, "polarisation_of_plasmon_and_onset": "across c", "lowest_plasmon_eV": 12.71, "interband_onset_eV": null, "reflectance_percent": {"450 nm": 60, "550 nm": 66, "633 nm": 72, "650 nm": 72}, "permittivity_at_633_nm": {"ε1": -14, "ε2": 14}, "interband_ε2": {"0.5 eV": 61, "0.75 eV": 52, "1 eV": 38, "1.25 eV": 29, "1.5 eV": 24, "2 eV": 13, "3 eV": 6.0, "5 eV": 5.8}, "plasmonic_quality_−ε1/ε2_at_633_nm": 1.0, "colour_CIELAB": {"L*": 85, "a*": 3, "b*": 6, "C*": 7}, "sunlight_absorbed_by_an_opaque_piece_percent": 30, "daylight_through_a_10_nm_film_percent": 35, "width_of_hyperbolic_range_eV": 0.0, "absorption_of_a_small_sphere_in_water_um2_per_um3": {"400 to 700 nm": 26, "700 to 1350 nm": 4.1}, "mean_interband_ε2_from_800_to_2500_nm": 40}, "structure": {"cell": {"a": 4.221, "c": 10.528}, "sites": [["Sr", "2g", 0, 0.5, 0.25], ["Rh", "1a", 0, 0, 0], ["Cu", "1b", 0.5, 0.5, 0], ["Cu", "2g", 0, 0.5, 0.6303], ["Ga", "1c", 0.5, 0.5, 0.5], ["Ga", "1d", 0, 0, 0.5], ["Ga", "2g", 0, 0.5, 0.8773]], "relaxed_in": "r²SCAN", "starting_structure": "a calculated one from the Alexandria database"}, "ground_state": {"method": "r²SCAN", "program": "dft", "energy_above_hull_meV_per_atom": 57, "magnetic_order": "none"}, "notes_on_the_results": {"notes": ["The free electrons' plasma energy is 5.01 eV (5.6 across c and 3.6 along c). The plasmon is given for light polarised across c, where the crystal conducts best. That polarisation's ε₁ first rises through zero at 6.65 eV, but with an ε₂ of 3.5 that is too damped to count as a plasmon. With such a loss a zero counts only if its width is under a fifth of its energy, and this one's width is 5.99 eV. The lowest zero that is sharp, or has little loss, is the plasmon at 12.71 eV.", "Up to 8 eV, the mean ε₂ of the transitions between bands has a local peak of 6.8 at 4.4 eV. For light polarised across c, the ε₂ of the transitions between bands is already over 1 at 0.3 eV, the lowest energy that is looked at, so no onset is given. A clear window, in which it stays under 1 just above the plasmon, is looked for only where the plasmon lies under 5 eV.", "At 633 nm, depending on the polarisation, it reflects 74% across c and 67% along c, a contrast of 7 points.", "Between 0.5 and 5 eV, a small sphere of it in water absorbs with its most prominent peak at 3.48 eV, where its cross-section for each volume is 68 μm² per μm³ and ε is −3.1 + 4.8i for the polarisation that absorbs most. The sphere's plasmon needs ε₁ near −3.5 and a small ε₂.", "From 3.45 eV to 4.76 eV, ε₁ is negative for one polarisation and positive for another, and that is the widest of several such stretches. But to count as hyperbolic it has to be larger in size than ε₂ in both, and no such range is 0.05 eV wide. Within that stretch it comes nearest at 3.77 eV, where ε is −1.8 + 4.7i across c and 2.0 + 5.3i along c."]}, "run_times": {"this_property": ["r²SCAN single point with independent-particle optics (10 atoms, 300 k-points, 75-point k-mesh for the optics, 146 bands, k·p interpolation between the k-points): 1.9 min on 4 vCPUs (AMD EPYC)."]}}